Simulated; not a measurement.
{"formula": "NiPt3", "space_group": "Cmmm", "property": "band gap", "method": {"name": "HSE06, without phonons or spin–orbit coupling", "program": "dft", "known_error": "In our tests HSE06 closed several narrow gaps, of up to 0.3 eV, and an optical one of 0.75 eV. A zero can also be false where the real crystal has a lower symmetry."}, "notes": ["The remaining notes are on the crystal's structure and ground state.", "r²SCAN can give a metal moments that are too large, or that the real one lacks, and can choose the wrong order."], "structure": {"cell": {"a": 5.435, "b": 7.715, "c": 2.751}, "sites": [["Ni", "2a", 0, 0, 0], ["Pt", "2b", 0.5, 0, 0], ["Pt", "4f", 0.25, 0.25, 0.5]], "relaxed_in": "r²SCAN", "starting_structure": "a calculated one from the Alexandria database"}, "values": {"band_gap_eV": 0.0}, "ground_state": {"method": "r²SCAN", "program": "dft", "energy_above_hull_meV_per_atom": 10, "band_gap_eV": 0.0, "band_gap_with_spin_orbit_eV": 0.0, "magnetic_order": "ferromagnetic"}, "notes_on_the_results": {"notes": ["Neither spin has a gap at the Fermi level in HSE06.", "The remaining notes are on the crystal's structure and ground state.", "Another structure of this formula, one built by analogy with a form of CoPt₃, in space group R-3m, lies 7 meV per atom below the crystal."]}, "run_times": {"this_property": ["HSE06 single point with band energies (4 atoms, 250 k-points, bands at 12 k-points, spin-polarised): 4.8 min on 16 vCPUs (AMD EPYC).", "HSE06 single point (4 atoms, 250 k-points, spin-polarised): 2.3 min on 16 vCPUs (AMD EPYC).", "Together these used 1.9 vCPU-hours."]}}